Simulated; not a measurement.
{"formula": "TiF4", "space_group": "Pnma", "property": "electric field gradients and quadrupole couplings", "method": {"name": "r²SCAN+rVV10", "program": "dft", "known_error": "In our tests on 74 crystals, 83 quadrupole couplings of various elements lay typically 10% from the measured ones, and within 25% four times in five, though small ones can be far off."}, "notes": ["The gradients are for atoms at rest. Vzz is the tensor's principal value of largest size. A coupling is the size of eQVzz/h, for the isotope's tabulated quadrupole moment Q (Stone, IAEA, INDC(NDS)-0833, 2021). A site's number counts its element's sites in the structure's order.", "The remaining notes are on the crystal's structure and ground state.", "A real form can lie above another if it is made at high pressure or temperature. DFT can also misrank two forms, as r²SCAN puts rutile above anatase, and hcp Co above bcc.", "The gap of a halide in r²SCAN+rVV10 is typically 25 to 35% too narrow, by our tests."], "caution": "Some of these results are doubtful; see the notes after them.", "values": {"sites": {"Ti1": {"Vzz_1e21_V_per_m2": 6.31, "asymmetry": 0.35, "Vzz_axis": "along b", "isotope": "49Ti", "quadrupole_coupling_size_MHz": 37.7, "highest_NQR_line_MHz": 7.97}, "Ti2": {"Vzz_1e21_V_per_m2": 6.31, "asymmetry": 0.45, "Vzz_axis": "along b (towards a neighbouring F)", "isotope": "49Ti", "quadrupole_coupling_size_MHz": 37.7, "highest_NQR_line_MHz": 7.91}, "Ti3": {"Vzz_1e21_V_per_m2": 6.31, "asymmetry": 0.5, "Vzz_axis": "along b (towards a neighbouring F)", "isotope": "49Ti", "quadrupole_coupling_size_MHz": 37.7, "highest_NQR_line_MHz": 7.86}, "F1": {"Vzz_1e21_V_per_m2": 3.62, "asymmetry": 0.68}, "F2": {"Vzz_1e21_V_per_m2": 8.52, "asymmetry": 0.2}, "F3": {"Vzz_1e21_V_per_m2": 3.26, "asymmetry": 0.97}, "F4": {"Vzz_1e21_V_per_m2": 3.63, "asymmetry": 0.91}, "F5": {"Vzz_1e21_V_per_m2": 8.58, "asymmetry": 0.32}, "F6": {"Vzz_1e21_V_per_m2": 8.92, "asymmetry": 0.31}, "F7": {"Vzz_1e21_V_per_m2": 10.7, "asymmetry": 0.07}, "F8": {"Vzz_1e21_V_per_m2": 3.94, "asymmetry": 0.72}, "F9": {"Vzz_1e21_V_per_m2": 3.46, "asymmetry": 0.7}, "F10": {"Vzz_1e21_V_per_m2": 10.7, "asymmetry": 0.11}, "F11": {"Vzz_1e21_V_per_m2": 10.6, "asymmetry": 0.08}, "F12": {"Vzz_1e21_V_per_m2": 3.36, "asymmetry": 0.75}}}, "structure": {"cell": {"a": 22.131, "b": 3.859, "c": 9.401}, "sites": [["Ti", "4c", 0.0732, 0.25, 0.1434], ["Ti", "4c", 0.0983, 0.25, 0.5522], ["Ti", "4c", 0.2366, 0.25, 0.297], ["F", "4c", 0.0242, 0.25, 0.6169], ["F", "4c", 0.0694, 0.25, 0.3549], ["F", "4c", 0.0895, 0.25, 0.9633], ["F", "4c", 0.1386, 0.25, 0.7114], ["F", "4c", 0.1606, 0.25, 0.1847], ["F", "4c", 0.1769, 0.25, 0.4511], ["F", "4c", 0.2715, 0.25, 0.7992], ["F", "4c", 0.2753, 0.25, 0.1348], ["F", "4c", 0.296, 0.25, 0.4189], ["F", "4c", 0.3997, 0.25, 0.0345], ["F", "4c", 0.4218, 0.25, 0.6605], ["F", "4c", 0.4943, 0.25, 0.365]], "relaxed_in": "r²SCAN+rVV10", "starting_structure": "a calculated one from the Materials Project"}, "ground_state": {"method": "r²SCAN+rVV10", "program": "dft", "energy_above_hull_meV_per_atom": 9, "magnetic_order": "none"}, "notes_on_the_results": {"notes": ["Where the asymmetry is near 1, Vzz's sign and axis say little.", "The remaining notes are on the crystal's structure and ground state.", "The crystal lies 9 meV per atom above another structure of this formula, one from our own calculations in space group P-42_1m."]}, "run_times": {"this_property": ["r²SCAN+rVV10 single point with electric field gradients (60 atoms, 48 k-points): 47 s on 16 vCPUs (AMD EPYC)."]}}